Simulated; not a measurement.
{"formula": "CaCu2Zn4", "space_group": "I4/mmm", "property": "relaxed structure and formation energy", "method": {"name": "r²SCAN", "program": "dft", "known_error": "On alloys and other crystals with few anions or none in our tests, it missed measured formation enthalpies by 0.05 eV per atom and volumes by 1.5% on average. Its competing phases and elements may have used any of our builds. Put on one zero, their energies agreed within 0.13 meV per atom in nine of ten, but about one magnetic run in fifty ended in another state."}, "notes": ["A learned potential took the relaxation's first steps, and DFT finished it. No distortion of lower symmetry was looked for, except any that an order of spins or orbitals brings, so the crystal may be unstable against one.", "The hull is built from a list of measured and predicted phases of these elements, in the same method. Most of those were relaxed by a learned potential and then loosely by DFT, which in a few left the potential's cell as it was.", "In our tests the cohesive energies of 22 transition metals missed by 0.4 eV per atom on average, and a compound carries its elements' errors in proportion.", "The states at the Fermi level are averaged over about 0.1 eV.", "The formation energy is relative to fcc Ca, fcc Cu and hcp Zn.", "Our list of phases has no other structure of this formula, so none was compared."], "values": {"formation_energy_eV_per_atom": -0.184, "energy_above_hull_meV_per_atom": 48, "cohesive_energy_eV_per_atom": 2.44, "band_gap_eV": 0.0, "states_at_fermi_level_per_eV_per_atom": 0.31, "unenhanced_sommerfeld_coefficient_mJ_per_K2_per_mol_of_atoms": 0.73, "density_g_per_cm3": 6.69, "volume_Å3_per_atom": 15.2, "magnetic_order": "none", "dimensions_of_bonding": 3, "is_polar": false, "nearest_neighbours_Å": {"Cu–Cu": 2.5, "Zn–Zn": 2.5, "Ca–Zn": 2.84}, "neighbours": {"Ca": "12 Zn (4 at 2.84 and 8 at 3.07 Å)", "Cu": "2 Cu at 2.50 Å and 8 Zn at 2.68 Å", "Zn": "4 Zn (2 at 2.50 and 2 at 2.72 Å), 4 Cu at 2.68 Å and 3 Ca (1 at 2.84 and 2 at 3.07 Å)"}, "shortest_distances_of_other_pairs_Å": {"Ca–Cu": 3.49}, "lowest_mixture_of_other_formulas": [{"formula": "CaCu2Zn3", "space_group": "P6/mmm", "share_of_atoms": 0.714, "formation_energy_eV_per_atom": -0.239, "structure_is_from": "Alexandria"}, {"formula": "CaCu2Zn9", "space_group": "I4_1/amd", "share_of_atoms": 0.286, "formation_energy_eV_per_atom": -0.216, "structure_is_from": "Alexandria"}], "energy_above_that_mixture_meV_per_atom": 48}, "structure": {"cell": {"a": 6.52, "c": 5.004}, "sites": [["Ca", "2a", 0, 0, 0], ["Cu", "4d", 0, 0.5, 0.25], ["Zn", "8h", 0.308, 0.308, 0]], "relaxed_in": "r²SCAN", "before_relaxation": {"source": "a calculated one from the Alexandria database", "space_group": "I4/mmm", "cell": {"a": 6.621, "c": 5.069}, "sites": [["Ca", "2a", 0, 0, 0], ["Cu", "4d", 0, 0.5, 0.25], ["Zn", "8h", 0.3073, 0.3073, 0]]}}, "notes_on_the_results": {"notes": ["No lower state came from starting with parallel spins."]}, "run_times": {"relaxation_and_ground_state": ["The learned potential PET-MAD, first guess at the structure, which DFT may not use (7 atoms): 9 s on 4 vCPUs (AMD EPYC).", "r²SCAN single point, 5 runs (7 atoms): from 7 s (7×7×7 k-mesh, light settings) to 12 s (864 k-points) on 4 vCPUs (AMD EPYC), summing to 45 s.", "r²SCAN relaxation (7 atoms, 320 k-points, 5 steps): 14 s on 4 vCPUs (AMD EPYC).", "r²SCAN relaxation (7 atoms, 864 k-points, 4 steps): 10 s on 16 vCPUs (AMD EPYC).", "r²SCAN single point with band energies (7 atoms, 8×8×8 k-mesh, bands at 216 k-points): 21 s on 4 vCPUs (AMD EPYC).", "Together these used 8.6 vCPU-minutes."]}}